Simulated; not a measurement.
{"material": "amorphous Ti₀.₇Ta₀.₃O₂.₁₅ on 4H-SiC", "family": "amorphous insulators on GaN and silicon carbide", "design": {"channel": "4H-SiC", "host": "Ti", "guest": "Ta", "share": 0.3, "nitrogen": 0}, "what": "band alignment of amorphous Ti₀.₇Ta₀.₃O₂.₁₅ on 4H-SiC(0001)", "method": "The line-up is the mean of 10 stacks in r²SCAN, and the insulator's edges are the median of 6 vibrating cells in dielectric-dependent PBE0. All were quenched with the learned potential PET-MAD. The channel's edges are HSE06's, with spin–orbit coupling. The code is our DFT code, but for the channel's lattice and spin–orbit shift and the permittivity, which are VASP's. The interfaces are abrupt, with no interlayer. A stack has a gap if r²SCAN gives it over 0.3 eV at its one k-point. The others are averaged in, and the barriers are unsound if they are the majority. VASP is version 6.6.1, in our patched build r9 for the channel, and our patched build r10 for the permittivity. Stacks and cells of the glass are tested by their structures, with limits of our own, and those that fail are left out of the means. A stack fails if no chain of bonds leads through its insulator, if it holds a molecule of N₂, or if it partly crystallised. A cell of the glass fails for either of the last two reasons, and also counts as partly crystallised if neighbouring cations' bond-order vectors q₆ overlap by over 0.5 on average. One with a bond between two anions is also run in r²SCAN on 2×2×2 k-points, and fails unless it has a gap of at least 0.5 eV there. Any that fail several tests are counted under only one. The method's own check against measurements was made without these tests. In 1 of the 6 cells of the glass that count, the relaxation stopped with a force of over 0.1 eV/Å left. The largest is 0.21 eV/Å. In 4 of the 6 cells of the glass that count, the conduction edge passes over a different number of empty levels in the snapshot than at rest, so its shift with the vibrations is partly a change of level. PET-MAD gives forces in two ways, as the gradient of its energy and by a quicker direct prediction, which needn't agree with it. The glass alone was quenched with the gradient. The stacks, and the glasses in the method's own check against measurements, were quenched with the direct forces. On average, the middles of the stacks' films are 90% as dense as the glass. The optical permittivity is from r²SCAN in VASP.", "check_against_measurements": {"summary": "Barriers for holes were compared with 18 photoemission values from three groups, mostly of simple oxides on GaN. A change of insulator within one group's values was 0.63 eV off, against 1.03 eV for predicting no change, but among the metal oxides alone it was hardly better than predicting no change. Barriers for electrons failed the same check (1.6 eV off, no better than no change), and oxynitrides, the interface's own dipole and the other properties are unchecked.", "properties": {"barrier for holes": {"bar": "missed, with an error in a change of 0.63 eV, where 0.5 was allowed and predicting no change gives 1.03", "least_change_taken_as_resolved": "0.65 eV"}}, "failed": {"barrier for electrons": "an error in a change of 1.63 eV, against a bar of 0.50 and 1.60 for predicting no change"}}, "known_limit": "Against 12 measured cases on GaN and SiC, ten of this method's conduction edges were within about 0.8 eV, as often high as low. MgO's was about 3 eV too low, and that of an oxide of Al and Ti 1.5 eV too high. So a change in the barrier for electrons between insulators was no better than predicting none.", "caveats": ["By our own rule, a cell is partly crystallised if its cations' strongest Bragg peak is over half a perfect crystal's. Glassy ones have 0.15 to 0.4 of it, and some lie between.", "The hybrid's gaps of these glasses can miss those of real films by about 2 eV either way. Silica's is 9.9 eV against a measured 8.9 (Afanas'ev and Stesmans, 2000), and MgO's barriers on GaN are 2.3 eV for holes and 0.1 for electrons, against a measured 1.2 and 2.8 (Supardan and colleagues, 2019)."], "percent_of_stacks_with_a_gap": 100.0, "channel_gap_ev": 3.137, "values": {"electron_barrier_ev": -0.173, "hole_barrier_ev": 1.982, "insulator_gap_ev": 4.946, "density_g_cm3": 4.499, "optical_permittivity": 4.361}, "standard_errors_of_sampling": {"electron_barrier_ev": 0.046, "hole_barrier_ev": 0.062, "insulator_gap_ev": 0.039, "density_g_cm3": 0.086, "optical_permittivity": 0.077}, "tests_of_the_structures": {"stacks": {"calculated": 10, "passed": 10}, "cells_of_the_glass": {"calculated": 6, "passed": 6}}, "definitions": "The barrier for holes is the channel's valence edge less the insulator's, and that for electrons is the insulator's conduction edge less the channel's. By our own rule, the glass's valence edge passes over one filled level for every 20 anions, which in oxides usually puts it 0.2 to 0.7 eV under the highest, and with nitrogen can put it further. Its conduction edge passes over up to as many empty levels that are spread over fewer than ten atoms.", "run_times": ["r²SCAN and HSE06 on the channel's crystal in our DFT code (8 atoms): 8 s on 16 vCPUs (Intel Xeon).", "melt and quench of the insulator on the channel with PET-MAD, 10 runs (284 atoms): 1,342 to 14,908 s each on 16 vCPUs (AMD EPYC).", "r²SCAN relaxation of the stack in our DFT code, 10 runs (380 atoms): 251 to 681 s each on 16 vCPUs (AMD EPYC, Intel Xeon).", "melt, quench and vibrations of the glass with PET-MAD, on its energy's gradient, 6 runs (104 atoms): 3,385 to 3,578 s each on 4 vCPUs (AMD EPYC).", "r²SCAN relaxation of the glass in our DFT code, 6 runs (104 atoms): 181 to 881 s each on 16 vCPUs (AMD EPYC, Intel Xeon).", "levels of the glass in our DFT code, once with HSE06 and twice with dielectric-dependent PBE0, 6 runs (104 atoms): 277 to 481 s each on 16 vCPUs (AMD EPYC, Intel Xeon)."]}